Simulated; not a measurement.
{"reaction": "BF3(NCMe) → BF3 + MeCN", "what": "Loss of NCMe from (acetonitrile)trifluoroboron as a neutral molecule, in the gas", "ligands": {"NCMe": "acetonitrile"}, "about": "Each species is calculated as one uncharged molecule in vacuum, in its lowest form found, whatever its form in a real solid, liquid or vapour. Molecules are chosen to fill series, and some have never been made.", "series": ["Loss of NCMe from MF3(NCMe) as a neutral molecule, in the gas", "Loss of L from BF3L as a neutral molecule, in the gas", "Loss of NCMe from B(NCMe)Z3 as a neutral molecule, in the gas"], "method": {"program": "The DFT code, in Gaussian basis sets, with all electrons and scalar relativity (X2C).", "structures": "Shapes, conformers and spins were searched with the learned potential OrbMol-v2. The lowest few of each spin were then relaxed in PBE0-D3(BJ), which also gave the harmonic vibrations. That used x2c-TZVPPall on C and H, and the energies' basis on other atoms.", "energies": "Single points on those structures, each with a search for lower electronic states, in x2c-TZVPPall (quadruple zeta from K on) with added diffuse functions, and with no counterpoise correction. Open shells are unrestricted, and so is a singlet where that lowers it. Each species has the spin that is lowest in ωB97M-V, which is the main method. ωB97M(2) is a double hybrid.", "CCSD(T)": "On restricted Hartree–Fock orbitals, in x2c-TZVPPall, plus MP2's change on going to x2c-QZVPPall with added diffuse functions. Hf to Hg instead have cc-pwCVTZ-PP and cc-pwCVQZ-PP, with core potentials. The valence is correlated, with any shells just under it, and the rest is frozen. It isn't extrapolated to a complete basis.", "thermal_terms": "An ideal gas at 1 bar, of rigid rotors with PBE0-D3(BJ)'s unscaled harmonic vibrations. The entropy of modes under about 100 cm⁻¹ is damped by Grimme's formula. Only one conformer counts, so entropies and free energies of floppy molecules are rough. All the methods share these terms, and the spin–orbit shift.", "charges_and_bond_orders": "Intrinsic charges and spin populations come from the DFT code's own form of intrinsic atomic orbitals, and bond orders are Wiberg–Mayer indices in similar orbitals.", "spin_orbit_coupling": "Only degenerate radicals' first-order lowering is counted, from their PBE0 orbitals, or for a free atom from the DFT code's built-in PBE atom."}, "check_against_measurements": "On 25 measured binding enthalpies of neutral ligands (mostly CO on transition metals, and amines and ethers on group 13), ωB97M-V is off by a mean of 13 kJ/mol (12%), and misses the marks that were set beforehand. Its changes between like molecules are 52% off, and 23 of the 27 clear ones have the right sign. The other methods' mean errors are PBE0-D3(BJ) 14% (a miss), r²SCAN-D4 17% (a miss), ωB97M(2) 27% (a miss), CCSD(T) 9.9% on 18. CCSD(T)'s leaves out 2 cases with a free Cu atom or opposed spins, withheld by a rule made after this check showed that such values can be far off.", "check_of_the_search": "Of 139 random reactions that were searched again, with 2.5 times the effort and other random starts, 0 of 263 species and 2 of 32 saddles came out over 4 kJ/mol lower. The largest fall in a barrier was 41 kJ/mol (13%). The reaction enthalpies moved by a mean of 0.1 kJ/mol (0.04%). That leaves out 1 whose repeat hadn't ended.", "products_less_reactants": {"enthalpy_at_298_K_kJ_per_mol": {"ωB97M-V": 29.2, "PBE0-D3(BJ)": 33.2, "r²SCAN-D4": 34.2, "ωB97M(2)": 27.6, "CCSD(T)": 26.2}, "agreement": "The 5 values agree on its sign. They span 8 kJ/mol, or 27% of ωB97M-V's.", "its_parts_kJ_per_mol": {"ωB97M-V electronic energy": 33.4, "spin–orbit shift": 0.0, "PBE0-D3(BJ) zero-point energy": -4.1, "heating to 298 K": -0.2}, "PBE0-D3(BJ)_entropy_at_298_K_J_per_mol_K": 136, "ωB97M-V_Gibbs_energy_at_1_bar_kJ_per_mol": {"298 K": -11, "500 K": -41, "700 K": -70}, "D3(BJ)_dispersion's_part_of_PBE0's_value_kJ_per_mol": 4.4}, "the_broken_bond_in_PBE0-D3(BJ)": {"ligand": "NCMe", "distances_Å": {"B–N": 1.757}, "bond_order": 0.51, "relaxed_force_constant_N_per_m": 44, "ligand's_intrinsic_charge_e": 0.34, "ligand's_Bader_charge_e": 0.08, "electronic_energy_to_part_the_unrelaxed_fragments_kJ_per_mol": 107, "their_relaxation_afterwards_kJ_per_mol": {"the rest": -69, "the ligand": -1}}, "ceilings_on_the_rate": {"method": "A rough ceiling, as no path was searched: the equilibrium constant, times the rate at which the two products would rejoin if every collision of hard spheres 5 Å across did so, and at most kT/h. A barrier to rejoining, a change of spin or the need to line up makes the real rate lower, perhaps by powers of ten. It's the forward rate alone, in the high-pressure limit, so a small molecule at a reactor's pressure can be far slower, and a surface far faster. The rates aren't checked against measurements, and an error of 10 kJ/mol changes one 8-fold at 300 °C. The methods share their entropies, whose error can be tenfold too, and isn't in the spread.", "200 °C": "In every method it's at the cap that kT/h sets, 10^13.0 per s, so the energies don't limit it.", "300 °C": "In every method it's at the cap that kT/h sets, 10^13.1 per s, so the energies don't limit it.", "400 °C": "In every method it's at the cap that kT/h sets, 10^13.1 per s, so the energies don't limit it."}, "species": [{"species": "BF3(NCMe)", "name": "(acetonitrile)trifluoroboron", "formula": "C2H3BF3N", "spin": "singlet", "starts_relaxed": {"by the learned potential": 40, "by DFT, until clearly higher": 4}, "in_PBE0-D3(BJ)": {"bonds_to_the_centre": [{"ligand": "F", "count": 3, "distances_Å": {"B–F": 1.353}, "bond_order": 0.85, "relaxed_force_constant_N_per_m": 511, "ligand's_intrinsic_charge_e": -0.42}, {"ligand": "NCMe", "count": 1, "distances_Å": {"B–N": 1.757}, "bond_order": 0.51, "relaxed_force_constant_N_per_m": 44, "ligand's_intrinsic_charge_e": 0.34}], "angles_degrees": {"F–B–F": [116], "F–B–N": [102]}, "centre's_charge_e": {"intrinsic": 0.92, "Bader": 2.47}, "dipole_moment_D": 8.72, "highest_filled_level_eV": -10.16, "orbital_gap_eV": 9.3, "zero_point_energy_kJ_per_mol": 156.1, "entropy_at_298_K_J_per_mol_K": 361, "strongest_harmonic_infrared_bands_[cm⁻¹,km/mol]": [[213, 40], [605, 366], [846, 211], [1292, 746], [2470, 87]], "atoms_Å": "B 0.000 0.000 0.000; F 0.967 -0.885 0.334; F -1.130 -0.535 -0.515; F -0.179 1.026 0.863; C 1.729 1.991 -3.445; C 1.154 1.329 -2.301; N 0.700 0.806 -1.396; H 1.829 3.057 -3.239; H 2.712 1.569 -3.655; H 1.082 1.849 -4.312"}}, {"species": "BF3", "name": "boron trifluoride", "formula": "BF3", "spin": "singlet", "starts_relaxed": {"by the learned potential": 16, "by DFT, until clearly higher": 3}, "in_PBE0-D3(BJ)": {"bonds_to_the_centre": [{"ligand": "F", "count": 3, "distances_Å": {"B–F": 1.311}, "bond_order": 0.97, "relaxed_force_constant_N_per_m": 722, "ligand's_intrinsic_charge_e": -0.36}], "angles_degrees": {"F–B–F": [120]}, "centre's_charge_e": {"intrinsic": 1.07, "Bader": 2.48}, "dipole_moment_D": 0.0, "highest_filled_level_eV": -12.24, "orbital_gap_eV": 11.96, "zero_point_energy_kJ_per_mol": 32.9, "entropy_at_298_K_J_per_mol_K": 255, "strongest_harmonic_infrared_bands_[cm⁻¹,km/mol]": [[474, 25], [690, 97], [1481, 890]], "atoms_Å": "B 0.000 0.000 0.000; F -0.401 -1.175 -0.421; F -0.479 1.091 -0.547; F 0.880 0.084 0.968"}}, {"species": "MeCN", "name": "acetonitrile", "formula": "C2H3N", "smiles": "CC#N", "spin": "singlet"}], "run_times": ["search over shapes, conformers and spins, with the learned potential OrbMol-v2, 3 runs (4 to 10 atoms): 10 to 50 s each on 4 vCPUs (AMD EPYC).", "PBE0-D3(BJ) relaxations and vibrations, in the DFT code, 3 runs (4 to 10 atoms): 16 to 148 s each on 4 vCPUs (AMD EPYC).", "single points in four functionals, with PBE0's charges and bond orders, in the DFT code, 3 runs (4 to 10 atoms): 11 to 88 s each on 4 vCPUs (AMD EPYC).", "CCSD(T) in a triple-zeta basis, and MP2 in a quadruple-zeta one, in the DFT code (10 atoms): 42 s on 16 vCPUs (AMD EPYC).", "CCSD(T) in a triple-zeta basis, and MP2 in a quadruple-zeta one, in the DFT code, 2 runs (4 to 6 atoms): 6 s each on 4 vCPUs (AMD EPYC).", "PBE0-D3(BJ) single points of the two unrelaxed fragments, in the DFT code (4 atoms): 9 s on 4 vCPUs (AMD EPYC)."]}